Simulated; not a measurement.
{"material": "amorphous Zn₆₉In₃₁ oxide", "family": "amorphous oxide semiconductors", "design": {"base": "Zn", "second": "In", "second_percent": 31, "third": null, "third_percent": 0, "fourth": null, "fourth_percent": 0}, "nominal_atomic_percent": {"In": 14.39, "O": 53.6, "Zn": 32.02}, "method": "One cell of this glass, which learned potentials quenched from the melt and DFT then relaxed. One cell's values scatter about the glass's. Springs kept the hot anions from pairing. So fast a quench leaves more disorder than a real glass has, and the composition may really crystallise or unmix. VASP then calculated the cells in r²SCAN+rVV10 at one k-point, without spin. A cell counts as relaxed if no force is over 0.15 eV/Å. A learned potential proposes how the ions follow a strain or a field, and directions in which it slides are pinned. That can leave one cell's modulus a fifth too high. The moduli are Voigt's averages, an upper bound. Neighbours are counted within 1.32 times the cation's usual distance to its three nearest anions, and their means are over the cations. The mean bond length averages each kind of bond's median. The formation energy is from the elements' crystals and molecules, whose runs had their own cutoff and k-meshes, with no correction. The electrons' responses are plain r²SCAN's. The spectrum is of independent electrons on a finer mesh, with the empty bands raised by HSE06's shift. Tauc's line is fitted where α is 30,000 to 200,000 per cm, and no gap is given where it ends well below the cells' lowest transitions. The index is at 633 nm, from ε∞ in a finite field, with that spectrum's dispersion.", "check_against_measurements": {"summary": "Against measurements on dense films and bulk glasses of oxides and oxynitrides, this method's mean error, and its root-mean-square error in a change, were: density 1% low and 5% (45 cases); Young's modulus 18% low and 21% (29 cases); index 1% high and 3% (34 cases); dielectric constant κ 3% low and 37% (76 cases); Tauc gap 13% low and 23% (31 cases, and 1 with no value). Over amorphous materials of all sorts, they were 1% high and 2% for 50 bond lengths, and 1% high and 13% for 53 coordination numbers. No formation energy or thermal conductivity was compared.", "properties": {"density": {"bar": "met", "least_change_taken_as_resolved": "12%"}, "Young's modulus": {"bar": "missed, with an error in a change of 21% (23% among films), against a bar of 11% and 64% for predicting no change", "least_change_taken_as_resolved": "26%"}, "refractive index": {"bar": "missed, with an error in a change of 4.1% among films, against a bar of 3.5% and 19% for predicting no change", "least_change_taken_as_resolved": "7%"}, "dielectric constant κ": {"bar": "missed, with an error in a change of 37% (45% among films), against a bar of 15% and 90% for predicting no change", "least_change_taken_as_resolved": "57%"}, "mean bond length": {"bar": "missed, with an error in a change of 2.7% among films, against a bar of 2% and 22% for predicting no change", "least_change_taken_as_resolved": "4%"}, "mean coordination number": {"bar": "missed, with an error in a change of 13% (15% among films), against a bar of 10% and 69% for predicting no change", "least_change_taken_as_resolved": "17%"}}}, "atoms_in_the_cell": {"In": 14, "O": 53, "Zn": 32}, "density_g_per_cm3": 6.063, "youngs_modulus_gpa": 106.739, "mean_coordination": 4.543, "mean_bond_length_angstrom": 2.053, "formation_energy_ev_per_atom": -1.627, "bulk_modulus_gpa": 112.536, "shear_modulus_gpa": 39.771, "failures": [], "structure_from_the_learned_potential": {"cubic_cell_side_angstrom": 10.777, "positions_angstrom": {"In": [[10.564, 4.508, 8.506], [8.999, 7.327, 6.738], [5.816, 2.366, 7.224], [3.375, 8.727, 4.535], [7.54, 8.923, 9.75], [8.261, 5.799, 3.571], [5.628, 5.755, 5.647], [3.382, 4.498, 0.739], [3.648, 1.413, 1.429], [5.194, 6.678, 10.123], [9.105, 2.746, 2.45], [8.698, 6.329, 0.612], [0.428, 7.605, 3.588], [10.042, 10.538, 10.391]], "O": [[5.387, 6.164, 7.911], [4.526, 0.797, 8.067], [2.044, 8.772, 2.822], [1.435, 3.922, 4.499], [2.454, 9.814, 6.033], [7.502, 1.405, 6.295], [7.223, 3.186, 8.89], [2.137, 1.98, 7.124], [3.878, 4.534, 5.324], [7.651, 8.791, 7.477], [8.945, 5.62, 7.858], [3.238, 5.884, 9.975], [2.175, 6.991, 4.858], [10.538, 5.676, 10.34], [10.11, 6.332, 2.378], [1.668, 5.103, 7.513], [3.742, 10.33, 0.459], [7.282, 6.739, 9.921], [0.349, 3.33, 1.753], [10.216, 3.278, 6.744], [5.994, 5.398, 3.549], [4.992, 7.896, 5.779], [1.649, 8.251, 10.557], [10.109, 9.354, 3.213], [7.0, 9.806, 1.007], [10.292, 1.359, 3.54], [2.304, 5.753, 2.052], [4.565, 7.515, 1.139], [8.117, 4.525, 1.668], [5.465, 4.731, 0.455], [2.676, 2.619, 10.671], [5.129, 8.899, 3.371], [0.862, 10.693, 8.859], [4.879, 1.546, 5.339], [0.867, 0.36, 0.775], [4.448, 3.497, 8.448], [7.667, 10.145, 4.225], [2.48, 1.021, 3.11], [5.488, 1.512, 0.146], [9.447, 8.502, 10.544], [5.45, 8.852, 9.317], [8.889, 1.44, 0.706], [8.92, 3.95, 4.283], [6.722, 4.136, 6.407], [6.959, 2.102, 2.835], [0.161, 7.878, 7.65], [10.497, 2.566, 9.339], [7.611, 7.357, 2.232], [10.324, 6.499, 5.246], [8.346, 0.144, 9.164], [7.519, 6.963, 5.233], [10.151, 0.001, 6.466], [4.181, 3.264, 2.373]], "Zn": [[2.685, 5.335, 3.926], [5.645, 8.194, 7.526], [1.224, 6.712, 6.505], [0.717, 2.255, 0.208], [8.265, 9.19, 2.465], [3.425, 0.615, 6.37], [4.967, 10.726, 9.708], [6.683, 1.05, 4.476], [0.979, 10.506, 2.626], [5.691, 3.237, 10.056], [7.145, 5.091, 8.242], [3.113, 2.114, 8.815], [8.337, 10.664, 7.216], [4.258, 2.923, 4.224], [0.22, 1.553, 7.521], [10.536, 4.508, 5.201], [5.127, 9.375, 1.471], [0.224, 7.51, 9.618], [8.558, 2.137, 9.68], [6.219, 3.933, 2.166], [2.612, 7.608, 1.235], [9.594, 10.728, 4.609], [3.546, 5.196, 8.222], [0.512, 5.184, 1.361], [5.683, 7.017, 2.592], [7.046, 0.967, 1.202], [8.391, 3.16, 6.037], [2.276, 3.662, 6.256], [0.884, 9.67, 7.177], [2.06, 10.054, 10.291], [6.568, 8.672, 4.777], [1.152, 2.398, 3.372]]}}, "structure_relaxed_by_dft": {"cubic_cell_side_angstrom": 10.759, "positions_angstrom": {"In": [[10.542, 4.499, 8.488], [8.989, 7.327, 6.714], [5.805, 2.372, 7.21], [3.37, 8.723, 4.512], [7.535, 8.898, 9.714], [8.246, 5.784, 3.563], [5.619, 5.749, 5.647], [3.376, 4.503, 0.743], [3.635, 1.411, 1.433], [5.176, 6.672, 10.095], [9.093, 2.735, 2.447], [8.68, 6.319, 0.61], [0.434, 7.584, 3.572], [10.028, 10.516, 10.385]], "O": [[5.37, 6.161, 7.898], [4.538, 0.803, 8.062], [2.037, 8.768, 2.811], [1.444, 3.912, 4.495], [2.446, 9.788, 6.019], [7.49, 1.407, 6.29], [7.207, 3.182, 8.873], [2.133, 1.971, 7.129], [3.878, 4.528, 5.33], [7.635, 8.775, 7.458], [8.935, 5.623, 7.837], [3.216, 5.874, 9.952], [2.179, 6.986, 4.842], [10.511, 5.658, 10.32], [10.085, 6.318, 2.368], [1.661, 5.089, 7.501], [3.745, 10.321, 0.46], [7.268, 6.72, 9.898], [0.352, 3.318, 1.77], [10.2, 3.277, 6.729], [5.984, 5.379, 3.553], [4.973, 7.881, 5.76], [1.654, 8.255, 10.515], [10.082, 9.321, 3.215], [7.001, 9.78, 0.979], [10.283, 1.334, 3.521], [2.294, 5.753, 2.051], [4.553, 7.499, 1.13], [8.107, 4.503, 1.648], [5.456, 4.744, 0.454], [2.668, 2.623, 10.665], [5.118, 8.889, 3.355], [0.846, 10.684, 8.846], [4.87, 1.54, 5.34], [0.874, 0.365, 0.78], [4.442, 3.494, 8.432], [7.648, 10.127, 4.208], [2.501, 1.01, 3.124], [5.479, 1.525, 0.164], [9.435, 8.479, 10.53], [5.441, 8.837, 9.304], [8.882, 1.427, 0.712], [8.912, 3.936, 4.266], [6.712, 4.135, 6.394], [6.951, 2.098, 2.838], [0.158, 7.859, 7.632], [10.47, 2.563, 9.321], [7.587, 7.338, 2.224], [10.307, 6.49, 5.227], [8.332, 0.135, 9.153], [7.509, 6.947, 5.221], [10.132, 10.747, 6.458], [4.173, 3.264, 2.366]], "Zn": [[2.692, 5.325, 3.917], [5.616, 8.202, 7.503], [1.241, 6.701, 6.489], [0.701, 2.257, 0.209], [8.249, 9.172, 2.453], [3.418, 0.602, 6.382], [4.989, 10.717, 9.703], [6.663, 1.043, 4.477], [0.951, 10.502, 2.632], [5.672, 3.243, 10.042], [7.14, 5.097, 8.245], [3.103, 2.113, 8.82], [8.317, 10.654, 7.204], [4.254, 2.924, 4.221], [0.21, 1.549, 7.509], [10.525, 4.503, 5.19], [5.134, 9.354, 1.458], [0.232, 7.486, 9.599], [8.533, 2.128, 9.669], [6.205, 3.916, 2.158], [2.597, 7.618, 1.23], [9.568, 10.699, 4.61], [3.533, 5.193, 8.192], [0.508, 5.164, 1.356], [5.659, 6.984, 2.579], [7.032, 0.955, 1.213], [8.377, 3.164, 6.023], [2.28, 3.645, 6.248], [0.887, 9.647, 7.173], [2.073, 10.062, 10.263], [6.557, 8.651, 4.759], [1.165, 2.381, 3.387]]}}, "run_times": ["melt and quench on the learned potential PET-MAD-S 1.6 (with VASP's single points, to correct its pressure), 6 runs (97 to 99 atoms): 1,999 to 3,790 s each on 16 vCPUs (AMD EPYC).", "r²SCAN+rVV10 relaxation in VASP, 6 runs (97 to 99 atoms): 729 to 2,928 s each on 16 vCPUs (AMD EPYC).", "r²SCAN response to a field in VASP, 4 runs (97 to 99 atoms): 3,373 to 4,382 s each on 16 vCPUs (AMD EPYC).", "r²SCAN+rVV10 force constants in VASP, 4 runs (97 to 99 atoms): 1,237 to 2,316 s each on 16 vCPUs (AMD EPYC, Intel Xeon).", "r²SCAN+rVV10 elastic constants in VASP, 6 runs (97 to 99 atoms): 2,177 to 11,399 s each on 16 vCPUs (AMD EPYC, Intel Xeon).", "HSE06 levels in VASP, 4 runs (97 to 99 atoms): 219 to 386 s each on 16 vCPUs (AMD EPYC, Intel Xeon).", "r²SCAN optical spectrum in VASP, 4 runs (97 to 99 atoms): 2,110 to 4,948 s each on 16 vCPUs (AMD EPYC).", "r²SCAN response to a field in VASP (again, by damped steps, as the Born charges had missed their sum rule) (97 atoms): 2,986 s on 16 vCPUs (Intel Xeon)."]}